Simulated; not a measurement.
{"formula": "YSc3Cu8", "space_group": "P3m1", "property": "relaxed structure and formation energy", "method": {"name": "r²SCAN", "program": "dft", "known_error": "On alloys and other crystals with few anions or none in our tests, it missed measured formation enthalpies by 0.05 eV per atom and volumes by 1.5% on average. Its competing phases and elements may have used any of our builds. Put on one zero, their energies agreed within 0.13 meV per atom in nine of ten, but about one magnetic run in fifty ended in another state."}, "notes": ["A learned potential took the relaxation's first steps, and DFT finished it. No distortion of lower symmetry was looked for, except any that an order of spins or orbitals brings, so the crystal may be unstable against one.", "The hull is built from a list of measured and predicted phases of these elements, in the same method. Most of those were relaxed by a learned potential and then loosely by DFT, which in a few left the potential's cell as it was.", "In our tests the cohesive energies of 22 transition metals missed by 0.4 eV per atom on average, and a compound carries its elements' errors in proportion.", "The states at the Fermi level are averaged over about 0.1 eV.", "A label such as Sc1 counts that element's sites, in the structure's order.", "The formation energy is relative to hcp Y (ferromagnetic in r²SCAN, unlike the real metal; the moments lower that metal by about 40 meV per Y atom), hcp Sc (ferromagnetic in r²SCAN, unlike the real metal; the moments lower that metal by about 40 meV per Sc atom) and fcc Cu.", "Our list of phases has no other structure of this formula, so none was compared."], "values": {"formation_energy_eV_per_atom": -0.215, "energy_above_hull_meV_per_atom": 30, "cohesive_energy_eV_per_atom": 4.16, "band_gap_eV": 0.0, "states_at_fermi_level_per_eV_per_atom": 0.67, "unenhanced_sommerfeld_coefficient_mJ_per_K2_per_mol_of_atoms": 1.58, "density_g_per_cm3": 6.65, "volume_Å3_per_atom": 15.24, "magnetic_order": "none", "dimensions_of_bonding": 3, "is_polar": true, "nearest_neighbours_Å": {"Cu–Cu": 2.49, "Sc–Cu": 2.8, "Y–Cu": 2.97}, "neighbours": {"Y": "12 Cu (3 at 2.97, 6 at 2.98 and 3 at 2.99 Å) and 4 Sc (3 at 3.12 and 1 at 3.25 Å)", "Sc1": "12 Cu (3 at 2.80, 3 at 2.94 and 6 at 3.03 Å), 3 Sc at 3.02 Å and 1 Y at 3.25 Å", "Sc2": "12 Cu (3 at 2.85, 3 at 2.96 and 6 at 3.00 Å) and 4 Sc (3 at 3.02 and 1 at 3.11 Å)", "Sc3": "12 Cu (6 at 2.95, 3 at 2.98 and 3 at 3.04 Å), 1 Sc at 3.11 Å and 3 Y at 3.12 Å", "Cu1": "6 Cu (3 at 2.49 and 3 at 2.51 Å) and 6 Sc (3 at 2.94 and 3 at 2.96 Å) [icosahedron]", "Cu2": "6 Cu (3 at 2.54 and 3 at 2.56 Å), 3 Y at 2.97 Å and 3 Sc at 2.98 Å [icosahedron]", "Cu3": "6 Cu at 2.49 to 2.56 Å, 4 Sc (1 at 2.85, 2 at 3.03 and 1 at 3.04 Å) and 2 Y at 2.98 Å [icosahedron]", "Cu4": "6 Cu (1 at 2.51, 2 at 2.52 and 3 at 2.54 Å), 5 Sc (1 at 2.80, 2 at 2.95 and 2 at 3.00 Å) and 1 Y at 2.99 Å [icosahedron]"}, "lowest_mixture_of_other_formulas": [{"formula": "ScCu2", "space_group": "I4/mmm", "share_of_atoms": 0.75, "formation_energy_eV_per_atom": -0.245, "structure_is_from": "the Materials Project"}, {"formula": "YCu2", "space_group": "Imma", "share_of_atoms": 0.25, "formation_energy_eV_per_atom": -0.244, "structure_is_from": "the Materials Project"}], "energy_above_that_mixture_meV_per_atom": 30}, "structure": {"cell": {"a": 5.063, "c": 8.237}, "sites": [["Y", "1a", 0, 0, 0], ["Sc", "1a", 0, 0, 0.394], ["Sc", "1b", "1/3", "2/3", 0.488], ["Sc", "1b", "1/3", "2/3", 0.866], ["Cu", "1c", "2/3", "1/3", 0.4342], ["Cu", "1c", "2/3", "1/3", 0.9363], ["Cu", "3d", 0.4988, 0.5012, 0.1908], ["Cu", "3d", 0.8328, 0.1672, 0.6831]], "relaxed_in": "r²SCAN", "before_relaxation": {"source": "a calculated one from the Alexandria database", "space_group": "P3m1", "cell": {"a": 5.126, "c": 8.282}, "sites": [["Y", "1a", 0, 0, 0], ["Sc", "1a", 0, 0, 0.3939], ["Sc", "1b", "1/3", "2/3", 0.4854], ["Sc", "1b", "1/3", "2/3", 0.8649], ["Cu", "1c", "2/3", "1/3", 0.4335], ["Cu", "1c", "2/3", "1/3", 0.9351], ["Cu", "3d", 0.4983, 0.5017, 0.1896], ["Cu", "3d", 0.8333, 0.1667, 0.6824]]}}, "notes_on_the_results": {"notes": ["No lower state came from starting with parallel or opposed spins."]}, "run_times": {"relaxation_and_ground_state": ["The learned potential PET-MAD, first guess at the structure, which DFT may not use (12 atoms): 12 s on 4 vCPUs (AMD EPYC).", "r²SCAN single point, 10 runs (12 atoms): from 33 s (288 k-points, light settings) to 77 s (576 k-points) on 4 vCPUs (Intel Xeon), summing to 8.9 min.", "r²SCAN single point, 2 runs (24 atoms, 144 k-points, spin-polarised, light settings): 42 to 49 s each on 16 vCPUs (Intel Xeon).", "r²SCAN relaxation (12 atoms, 243 k-points, 4 steps): 13 s on 16 vCPUs (Intel Xeon).", "r²SCAN single point with band energies (12 atoms, 288 k-points, bands at 173 k-points): 26 s on 16 vCPUs (Intel Xeon).", "Together these used 71 vCPU-minutes."]}}